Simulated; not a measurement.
{"formula": "ZrGeSb", "space_group": "P4/nmm", "property": "optical response and colour of a metal", "method": {"name": "r²SCAN", "program": "dft", "known_error": "In our tests on 21 metals, its reflectance near 633 nm missed the measured one by 4 percentage points in the median, but by 19 to 28 in copper, TiN and AuAl₂, and in an earlier test by 38 in VN."}, "notes": ["The spectrum is that of independent particles, without local fields or spin–orbit coupling. The free electrons' damping isn't calculated, but taken as 0.1 eV. The transitions between bands are smeared by 0.1 eV, and their lifetimes, which would smooth peaks and dips, are left out.", "A reflectance is a flat surface's at normal incidence, and the colour is that of its mirror reflection in daylight. They and ε are means over polarisations. The film is free-standing and has that mean ε, and the sunlight is AM1.5G. The sphere is far smaller than the wavelength, and a value for a range is a mean over photon energy.", "The lowest plasmon is taken as the first energy at which ε₁ rises through zero with an ε₂ under 2, or under 5 if that zero is sharp. The strongest peak of energy loss can lie far higher. Over 8 eV ε₁ often grazes zero, so the plasmon can be many eV wide, and another zero could have counted. Its energy hasn't been tested against measurement."], "structure": {"origin_choice": 2, "cell": {"a": 3.826, "c": 8.687}, "sites": [["Zr", "2c", 0.25, 0.25, 0.2496], ["Ge", "2a", 0.75, 0.25, 0], ["Sb", "2c", 0.25, 0.25, 0.6113]], "relaxed_in": "r²SCAN", "starting_structure": "a calculated one from the Materials Project"}, "values": {"unscreened_plasma_energy_of_free_electrons_eV": 4.45, "least_unscreened_plasma_energy_over_polarisations_eV": 2.38, "polarisation_of_plasmon_and_onset": "across c", "lowest_plasmon_eV": 17.44, "interband_onset_eV": null, "reflectance_percent": {"450 nm": 52, "550 nm": 50, "633 nm": 49, "650 nm": 48}, "permittivity_at_633_nm": {"ε1": 15, "ε2": 20}, "interband_ε2": {"0.5 eV": 15, "0.75 eV": 13, "1 eV": 14, "1.25 eV": 14, "1.5 eV": 15, "2 eV": 21, "3 eV": 20, "5 eV": 14}, "colour_CIELAB": {"L*": 76, "a*": 0, "b*": -2, "C*": 2}, "sunlight_absorbed_by_an_opaque_piece_percent": 49, "daylight_through_a_10_nm_film_percent": 20, "width_of_hyperbolic_range_eV": 0.0, "absorption_of_a_small_sphere_in_water_um2_per_um3": {"400 to 700 nm": 9.2, "700 to 1350 nm": 5.4}, "mean_interband_ε2_from_800_to_2500_nm": 14}, "ground_state": {"method": "r²SCAN", "program": "dft", "energy_above_hull_meV_per_atom": 0, "magnetic_order": "none"}, "notes_on_the_results": {"notes": ["The free electrons' plasma energy is 4.45 eV (5.2 across c and 2.4 along c). The plasmon is given for light polarised across c, where the crystal conducts best. That polarisation's ε₁ first rises through zero at 1.11 eV, but with an ε₂ of 15 that is too damped to count as a plasmon. The lowest zero that is sharp, or has little loss, is the plasmon at 17.44 eV.", "Up to 8 eV, the mean ε₂ of the transitions between bands has a local peak of 23 at 2.6 eV. For light polarised across c, the ε₂ of the transitions between bands is already over 1 at 0.3 eV, the lowest energy that is looked at, so no onset is given. A clear window, in which it stays under 1 just above the plasmon, is looked for only where the plasmon lies under 5 eV.", "The absorption of a small sphere of it in water has no strong, clear peak between 0.5 and 5 eV, but rises to 36 μm² per μm³ by 5 eV. The sphere's plasmon needs ε₁ near −3.5 and a small ε₂.", "From 0.41 eV to 1.10 eV, ε₁ is negative for one polarisation and positive for another, and that is the widest of several such stretches. But to count as hyperbolic it has to be larger in size than ε₂ in both, and no such range is 0.05 eV wide. Within that stretch it comes nearest at 0.79 eV, where ε is −19 + 18i across c and 16 + 16i along c."]}, "run_times": {"this_property": ["r²SCAN single point with independent-particle optics (6 atoms, 486 k-points, 47 empty bands): 3.1 min on 4 vCPUs (AMD EPYC)."]}}